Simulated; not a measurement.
{"formula": "Sc6Sn2O", "space_group": "Fm-3m", "property": "magnetic ground state among collinear orders", "method": {"name": "r²SCAN", "program": "dft", "known_error": "On metals with no moment on V to Ni or in an f shell in our tests, it told rightly whether a magnet has a net moment or is an antiferromagnet in 4 of 7, gave moments to 7 of 18 that have no magnetic order, and made weak magnets' moments several times too large. Its competing phases and elements may have used one too. Put on one zero, their energies agreed within 0.13 meV per atom in nine of ten, but about one magnetic run in fifty ended in another state."}, "notes": ["The moments are spins alone, and a site's is that within a sphere whose radius is about 0.4 of its atom's shortest bond.", "The values with spin–orbit coupling rest on a further run, with no atom moved and the spins started along c. All the others leave it out.", "r²SCAN can give a metal moments that are too large, or that the real one lacks, and can choose the wrong order."], "caution": "Some of these results are doubtful; see the notes after them.", "structure": {"cell": {"a": 8.956}, "sites": [["Sc", "24e", 0.2514, 0, 0], ["Sn", "8c", 0.25, 0.25, 0.25], ["O", "4a", 0, 0, 0]], "relaxed_in": "r²SCAN", "starting_structure": "a calculated one from the Alexandria database"}, "values": {"magnetic_order": "ferromagnetic", "kind_of_order_is_decided_in_this_method": true, "net_moment_μB_per_formula_unit": 4.48, "magnetisation_T": 0.29, "site_moments_μB": {"Sc": 0.34, "Sn": -0.06}, "spin_polarisation_at_fermi_level_percent": -24, "with_spin_orbit": {"sizes_of_spin_moments_μB": {"Sc": 0.35}, "net_spin_moment_μB_per_formula_unit": 4.62}, "without_it_on_the_same_k_points": {"sizes_of_spin_moments_μB": {"Sc": 0.35}, "net_spin_moment_μB_per_formula_unit": 4.65}, "list_of_orders": [{"order": "parallel spins", "energy_meV_per_magnetic_atom": 0}, {"order": "spins opposed in none of the Sc–Sc pairs at 3.15 Å, half at 3.18 Å and all at 4.50 Å", "energy_meV_per_magnetic_atom": 11.6}, {"order": "spins opposed in none of the Sc–Sc pairs at 3.15 Å, 2/3 at 3.18 Å and none at 4.50 Å", "energy_meV_per_magnetic_atom": 25}, {"order": "spins opposed in half of the Sc–Sc pairs at 3.15 Å, none at 3.18 Å and none at 4.50 Å", "energy_meV_per_magnetic_atom": 37}]}, "ground_state": {"method": "r²SCAN", "program": "dft", "energy_above_hull_meV_per_atom": 47}, "notes_on_the_results": {"notes": ["By their coarse meshes of k-points, the list's energies can be several meV off.", "The polarisation is averaged over about 0.1 eV, and is negative since it favours the minority spin.", "Another structure of this formula, one from Alexandria in space group P-3m1, lies 41 meV per atom below the crystal.", "The pairs that O bridges at over 140° are Sc–O–Sc at 4.50 Å (180°).", "This is the lowest state found from nine collinear starts. The list's distances and energies, per Sc, are from rougher runs with fewer k-points, on the structure relaxed from parallel spins. With the two compared states relaxed and with the full k-points, the best other state lies 10.7 meV per Sc higher. The best other state turns over less often than the simplest orders do, as with two layers up and two down. Against parallel spins, one of the simplest lies at +41 meV per Sc with the full k-points, and any that had only a rougher run may lie lower. The list leaves out further states, from +46 up."]}}